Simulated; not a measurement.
{"formula": "Fe3Sn2", "space_group": "R-3m", "property": "sound speeds, the Debye temperature, and rough estimates of the thermal conductivity", "method": {"name": "Christoffel's equation for sound, starting from the crystal as relaxed in r²SCAN", "program": "dft", "run_in": "r²SCAN", "by_quantity": ["Debye temperature, longitudinal speed of sound, transverse speed of sound: r²SCAN, from the elastic constants"], "in_general": "The elastic constants, from strained cells in the ground state's own method, give the speeds and the Debye temperature. Cahill's model gives the conductivity of a glass, and Slack's formula a rough one for the crystal, with no scattering calculated and the anharmonicity guessed from Poisson's ratio. In our test on 51 measured crystals, with r²SCAN's elastic constants, Slack's was typically off by a factor of 2.6, either way. The ground state's own program gives the stresses. Our own scripts fit the elastic constants to them, and apply the published formulas."}, "structure": {"cell": {"a": 5.333, "c": 20.008}, "sites": [["Fe", "18h", 0.1596, 0.8404, 0.4468], ["Sn", "6c", 0, 0, 0.1047], ["Sn", "6c", 0, 0, 0.3303]], "relaxed_in": "r²SCAN", "starting_structure": "a calculated one from the Materials Project"}, "values": {"longitudinal_sound_speed_of_a_polycrystal_in_km/s": 4.11, "shear_sound_speed_of_a_polycrystal_in_km/s": 2.3, "Debye_mean_of_the_sound_speeds_in_km/s": 2.5, "highest_sound_speed_in_any_direction_in_km/s": 4.89, "lowest_sound_speed_in_any_direction_in_km/s": 1.73, "acoustic_impedance_of_a_polycrystal_in_MRayl": 33.7, "Debye_temperature_from_the_elastic_constants_in_K": 293, "least_lattice_thermal_conductivity_at_300_K_by_Cahill's_model_in_W/(m_K)": 0.7, "lattice_thermal_conductivity_at_300_K_by_Slack's_formula_in_W/(m_K)": null}, "notes_on_the_results": {"notes": ["Sound, from the elastic constants by the DFT code's r²SCAN: in a polycrystal 4.11 km/s lengthwise and 2.30 in shear, from a bulk modulus of 81.1 GPa, a shear modulus of 43.1 GPa and a density of 8.19 g/cm³. Its acoustic impedance is 33.7 MRayl.", "The three waves' speeds in km/s are 4.75, 2.84 and 1.73 along a; 3.59, 2.30 and 2.30 along c. Over all directions they range from 1.73 to 4.89.", "Debye temperature: 293 K, from a mean speed of 2.50 km/s, which is over the single crystal's directions and weights the slowest waves most.", "Cahill's model gives 0.70 W/(m K) at 300 K for the conductivity that its lattice would have as a glass, which is roughly the least that it could have.", "In r²SCAN it is a metal, whose electrons carry and scatter heat, so Slack's estimate is left out."]}, "run_times": {"this_calculation": ["r²SCAN relaxation in a fixed cell for the elastic constants, 4 runs (10 atoms, 13×13×13 k-mesh, spin-polarised): from 2.0 min (3 steps) to 21 min (7 steps) on 16 vCPUs, summing to 53 min.", "r²SCAN relaxation in a fixed cell for the elastic constants (10 atoms, 13×13×13 k-mesh, spin-polarised, 6 steps): 2.7 min on one H100 GPU.", "Together these used 14 vCPU-hours and 2.7 min of an H100."]}}